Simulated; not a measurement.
{"property": "capture of carriers at a defect's level", "host": "silicon", "formula": "Si", "space_group": "Fd-3m", "defect": "Te on a site of Si next to a vacancy of Si", "symbol": "Te_Si–v_Si", "level": "(-1/-2)", "series": ["Capture at the levels of Te_Si–v_Si in silicon", "Capture at the (-1/-2) level of Te_Si in silicon, alone and with a neighbouring defect", "Capture at the (-1/-2) level of v_Si in silicon, alone and with a neighbouring defect"], "method": "Every value is calculated by DFT, and not measured, in our plane-wave PAW DFT code. Each is under its method's name: the screened hybrid HSE06; DD-r²SCAN, which is r²SCAN with a share of 1/ε∞ = 0.089 of unscreened exact exchange; the middle-range hybrid HISS; or plain r²SCAN, whose gap is too narrow. The cell has 216 sites, on r²SCAN's lattice, with a shifted 2×2×2 k-mesh and smooth cutoffs centred on 300 eV (HSE06, DD-r²SCAN, HISS and r²SCAN). Each charge's start came from a search of many sites, shapes and spins in r²SCAN and HSE06, on an earlier build. HSE06 relaxed those starts. To find two states that a downhill path joins, one charge's structure is then given the other charge and relaxed. Each method relaxed both states at those spins, and followed each along the line through the minima, with closed shells kept unpolarised. Lower electronic states were searched for at both minima's structures, and not at the other points. The points take a looser SCF tolerance than the default, which moved a test's energy by under 0.2 meV. Where the carrier leaves its orbital on the defect, the difference of the two curves is extended as a straight line. Levels have Kumagai and Oba's correction (Phys. Rev. B 89, 195205), and count from that method's own band edges. Cross-sections follow Alkauskas, Yan and Van de Walle (Phys. Rev. B 90, 075202), on each method's anharmonic curves. All take HSE06's electron–phonon coupling with the bands within 26 meV of the edge, uncorrected for the cell's charge, and a point charge's Sommerfeld factor at HSE06's harmonic mean mass. That analysis is by our own code. There is no spin–orbit coupling, dispersion term, vibrational entropy or narrowing of the gap by vibrations.", "lab_check": {"result": "This kind missed most of the marks that were set before it was compared with measurements. Only its levels passed. The figures are HSE06's, mostly for Si, Ge and GaN, and no gate oxide or silicon nitride was checked.", "levels": "Passed in HSE06 and DD-r²SCAN, and missed in the other two. 55 of 57 were found, and missed by 0.13 eV on average (10% of the gap), and by up to 0.67. DD-r²SCAN's missed by 0.13, HISS's by 0.18 and r²SCAN's by 0.28. Differences within a host missed by 0.14 eV, which is 90% of their mean size, though those over 0.2 eV had the right sign in 93% of pairs. The only three in oxides (Ga₂O₃ and ZnO) were all about 0.4 eV too shallow (34 to 71% of their depth). HSE06's gaps of GaN and AlN are 8% too narrow, and the other hybrids' 5 to 16% too wide. Oxides' gaps may be further off.", "relaxation_energies": "Missed. 20 were too large by 0.17 eV on average (53% of the measured mean), as an offset and not a factor, and the other hybrids' were larger still. In GaN about 0.07 eV of that comes from how the measured ones are defined. Changes within a host were good to 28%, and those over 0.1 eV had the right sign in 96% of pairs. Ten phonon energies were 37% too low, largely as they leave out the ions beyond the cell.", "light": "Missed. All 16 energies were too low, by 0.45 eV on average (17%; DD-r²SCAN's missed by 12% and HISS's by 11%) and by up to 1.3 in ZnO, though changes over 0.2 eV within a host all had the right sign. Ten widths in GaN were within 11% on average, but their order was unreliable.", "cross_sections": "Missed badly. 30 of 44 got a value. The 16 that release under three times their relaxation energy were off by a median factor of 10, and by up to 10⁵. The other 14 were off by a median factor of about 6,000, and by up to 10¹⁰ or more, nearly all too low, as were all 7 at attractive centres.", "barriers": "Missed. The cross-sections' own had a value for only 11, which missed by 0.02 eV on average, or as much as their size. Of the 16 classical barriers on the curves, 8 were under 0.1 eV, and the rest were 0.12 to 2.3 eV. So a high barrier or a small cross-section here doesn't show that the real capture is slow."}, "known_error": "A random sample, of 69 levels of 25 defects, was repeated in HSE06 in a cell about twice as large, at one k-point. In gaps over 2 eV the levels moved by 0.3% of the gap on average, the relaxation energies by 1.5% of their mean and the barriers by 5% of theirs. In narrower gaps those were 1.3%, 7% and 27%, the last mostly in a few cases. Cross-sections typically moved under twofold, but at worst by over 10⁵ (in Ge). By the later, fuller set of those repeats, about one in nine distances between the minima, and one in seven Huang–Rhys factors, moved by 10% or more. Searching 26 crossings in all coordinates changed their barriers by about 20% of their mean, and lowered 5 by over 0.1 eV. In a small cell, VASP's HSE06 repeated 172 sums of the two relaxation energies to 0.3% of their mean in the wider gaps, and to 0.5% in the narrower. In one more it ended in another electronic state, and was 55% higher. A barrier that rests on an extended curve is rough. Searching 61 defects again, with three times the random moves, found a lower state at 7 of their 183 stable charges (4%).", "definitions": "Q is the mass-weighted distance along the straight line from the higher charge's minimum (x = 0) to the lower's (x = 1). A charge's relaxation energy is its energy at the other's structure above its own minimum. Its phonon energy is from the cell's curvature along Q about that minimum, and its Huang–Rhys factor counts the phonons in its relaxation. A barrier on the curves is the least classical energy at which the two states meet, with the carrier at its band's edge. Tunnelling or a crossing off the line can make a real activation energy far lower, and a repulsive centre's field adds to it. Marcus's is (released − λ)²/4λ, for the mean relaxation energy λ, where the two are within twofold. A capture is inverted if it releases more than the final charge's relaxation energy. Light's energies are vertical ones, between the level and that band's edge. They're given where they lie in the gap and both charges keep the carrier on the defect, and don't show that it glows. A width is at half height, for a Gaussian. It takes one vibration along the line for all those in the cell, and so is narrower than they would give wherever soft and stiff ones both take part. A cross-section is for direct capture by many phonons alone, into one final structure, and is the coefficient over √(3kT/m), with the density-of-states mass. It leaves out capture through excited or hydrogen-like states, other vibrations, Auger capture and light, so a real one can be far larger. The carrier is taken to be in its band, though many oxides trap holes by themselves. A host's atom between the sites, with an empty site beside it, has sometimes just swung aside by about 1 Å, with its bonds whole. A small v is a vacancy.", "notes_with_values_in_HSE06_unless_they_name_another_method": ["Some of these results are doubtful; see the notes after them."], "band_gap_eV": {"HSE06": 1.14, "DD-r²SCAN": 1.15, "HISS": 1.42, "r²SCAN": 0.77}, "level_above_valence_band_eV": {"HSE06": 1.07, "DD-r²SCAN": 1.03, "HISS": 1.4, "r²SCAN": 0.76}, "distance_between_the_minima_u½Å": {"HSE06": 9.75, "DD-r²SCAN": 9.42, "HISS": 10.09, "r²SCAN": 8.6}, "longest_move_of_an_atom_Å": {"HSE06": 0.79, "DD-r²SCAN": 0.76, "HISS": 0.83, "r²SCAN": 0.7}, "states": [{"charge": -1, "net_spin_μB": 1, "structure_in_HSE06": "One Te lies 0.36 Å from a 4-fold site of Si, with 6 Si at 2.61 to 3.36 Å. A 4-fold site of Si is empty, 1.99 Å from the Te.", "relaxation_energy_eV": {"HSE06": 0.32, "DD-r²SCAN": 0.27, "HISS": 0.41, "r²SCAN": 0.14}, "phonon_energy_meV": {"HSE06": 8, "DD-r²SCAN": 8, "HISS": 9, "r²SCAN": 7}, "Huang_Rhys_factor": {"HSE06": 39.0, "DD-r²SCAN": 34.0, "HISS": 45.0, "r²SCAN": 21.0}}, {"charge": -2, "net_spin_μB": 0, "structure_in_HSE06": "One Te lies between the sites, with 6 Si at 2.84 to 2.85 Å. A 4-fold site of Si is empty, 1.19 Å from the Te. A 4-fold site of Si is empty, 1.17 Å from the Te. The two empty sites are 2.36 Å apart.", "relaxation_energy_eV": {"HSE06": 0.27, "DD-r²SCAN": 0.31, "HISS": 0.26, "r²SCAN": 0.29}, "phonon_energy_meV": {"HSE06": 6, "DD-r²SCAN": 7, "HISS": 6, "r²SCAN": 7}, "Huang_Rhys_factor": {"HSE06": 45.0, "DD-r²SCAN": 46.0, "HISS": 45.0, "r²SCAN": 42.0}}], "electron_capture": {"reaction": "Te_Si–v_Si(-1) + e⁻ → Te_Si–v_Si(-2)", "centre": "repulsive", "energy_released_eV": {"HSE06": 0.06, "DD-r²SCAN": 0.11, "HISS": 0.02, "r²SCAN": 0.02}, "barrier_on_the_curves_eV": {"HSE06": 0.07, "DD-r²SCAN": 0.05, "HISS": 0.09, "r²SCAN": 0.07}, "Marcus's_barrier_eV": {"HSE06": 0.04, "DD-r²SCAN": 0.03, "HISS": 0.07}, "absorbed_light_that_frees_the_carrier_eV": {"HSE06": 0.38, "DD-r²SCAN": 0.38, "HISS": 0.43, "r²SCAN": 0.16}, "doubts_on_the_cross_section": "The coupling is that of one of several orbitals of nearly the same energy, so the carrier's own may differ. With the coupling at Te_Si–v_Si(-1) instead, HSE06 gives 5.9e-17 cm².", "direct_multiphonon_cross_section_at_300_K_cm²": {"HSE06": 1.1e-19, "DD-r²SCAN": 2.1e-19, "HISS": 4e-20, "r²SCAN": 3.8e-20}, "its_range_among_the_hybrids_in_decades": 0.7, "in_HSE06": {"coupling_eV_per_u½Å": 0.0003, "coupling_taken_at": "Te_Si–v_Si(-2)", "Sommerfeld_factor_at_300_K": 0.034, "coefficient_at_300_K_cm³_per_s": 2.3e-12, "cross_section_cm²": {"150 K": 5e-21, "450 K": 3.1e-19}, "its_activation_energy_near_300_K_eV": 0.08}}, "hole_capture": {"reaction": "Te_Si–v_Si(-2) + h⁺ → Te_Si–v_Si(-1)", "centre": "attractive", "energy_released_eV": {"HSE06": 1.07, "DD-r²SCAN": 1.03, "HISS": 1.4, "r²SCAN": 0.76}, "barrier_on_the_curves_eV": {"HSE06": "not found, as the level stops moving", "DD-r²SCAN": "not found, as the level stops moving", "HISS": "not found, as too few points count", "r²SCAN": "not found, as the level stops moving"}, "Marcus's_barrier_eV": {"HSE06": 0.52, "DD-r²SCAN": 0.48, "HISS": 0.84}, "emitted_light_eV": {"HSE06": 0.76, "DD-r²SCAN": 0.76, "HISS": 0.99, "r²SCAN": 0.62}, "its_width_at_0_K_eV": {"HSE06": 0.03, "DD-r²SCAN": 0.03}, "no_cross_section": "The curves give none."}, "agreement_between_methods": {"the_level_lies": {"in the gap's upper half": "HSE06, DD-r²SCAN, HISS and r²SCAN"}, "the_electron's_capture_is": {"not inverted": "HSE06, DD-r²SCAN, HISS and r²SCAN"}, "the_hole's_capture_is": {"inverted": "HSE06, DD-r²SCAN, HISS and r²SCAN"}, "range_of_λ_among_the_hybrids_as_percent_of_its_mean": 15}, "atoms_in_HSE06": {"orbital_that_takes_the_carrier": "By Löwdin's projections at x = 0.43 and one k-point, which can make like atoms differ, it has 27% on Si2 (mostly p), 16% on Si1 (mostly p) and 8% on Si5 (mostly p), and 11% on the half of the atoms that is furthest from the defect.", "bonds_and_near_distances_that_change_most_Å_from_-1_to_-2": ["Si2–Te1 3.359 → 2.848", "Si1–Te1 3.358 → 2.848", "Si1–Si2 3.213 → 3.707", "Si3–Te1 3.325 → 2.848", "Si1–Si3 3.443 → 3.708", "Si2–Si3 3.443 → 3.708", "Si5–Te1 2.610 → 2.839", "Si4–Te1 2.610 → 2.838", "Si6–Te1 2.620 → 2.839"], "shortest_distances_between_a_vacancy's_neighbours_Å": ["Si–Te 3.33 → 2.85 (3.85 in the perfect crystal)", "Si–Te 3.36 → 2.85 (3.85 in the perfect crystal)", "Si–Te 3.36 → 2.85 (3.85 in the perfect crystal)", "Si–Si 3.21 → 3.71 (3.85 in the perfect crystal)", "Si–Si 3.44 → 3.71 (3.85 in the perfect crystal)", "Si–Si 3.44 → 3.71 (3.85 in the perfect crystal)"], "columns": "atom | place at x = 0, in Å from the defect's middle | move to x = 1, in Å | moments at x = 0 and 1, in μB", "nearest_atoms": ["Te1 | 0.57 0.58 -0.57 | -0.45 -0.46 0.45 | 0.04 0.00", "Si1 | 0.56 -1.88 1.71 | 0.23 0.04 0.12 | 0.21 0.00", "Si2 | -1.71 -1.88 -0.56 | -0.12 0.04 -0.23 | 0.21 0.00", "Si3 | -1.78 0.65 1.78 | -0.06 0.13 0.06 | 0.02 0.00", "Si4 | -0.64 2.22 -2.21 | 0.08 -0.15 0.13 | 0.02 0.00", "Si5 | 2.21 2.22 0.64 | -0.13 -0.15 -0.08 | 0.02 0.00", "Si6 | 2.21 -0.63 -2.21 | -0.14 0.07 0.14 | 0.00 0.00"]}, "curves_in_HSE06": {"columns": "x | Q in u½Å | the cell's energy in eV above its own minimum, of Te_Si–v_Si(-1) | of Te_Si–v_Si(-2). Brackets mark a point that the curve leaves out, as one charge's electrons are changing their state there or before it, and a dash one that wasn't obtained.", "points": ["-1.53 | -14.91 | 2.282 | (2.740)", "-1.15 | -11.18 | 1.298 | 1.804", "-0.76 | -7.45 | 0.566 | 1.081", "-0.38 | -3.73 | 0.131 | 0.566", "0.00 | 0.00 | 0.000 | 0.272", "0.14 | 1.39 | 0.015 | 0.200", "0.29 | 2.79 | 0.054 | 0.141", "0.43 | 4.18 | 0.110 | 0.094", "0.57 | 5.57 | 0.173 | 0.056", "0.71 | 6.97 | 0.233 | 0.027", "0.86 | 8.36 | 0.282 | 0.008", "1.00 | 9.75 | 0.316 | 0.000", "1.38 | 13.48 | 0.381 | 0.076", "1.76 | 17.21 | 0.575 | 0.372", "2.15 | 20.93 | (1.080) | 0.949", "2.53 | 24.66 | – | 1.780"]}, "host_crystal": {"primitive_cell_Å": ["0.0000 2.7221 -2.7221", "-2.7221 -2.7221 0.0000", "0.0000 2.7221 2.7221"], "supercell_matrix": [[-3, -6, -3], [-3, 0, 3], [-3, 0, -3]], "nearest_image_Å": 16.3, "means_over_directions_in_HSE06": {"optical_permittivity": 11.22, "static_permittivity": 11.2}, "masses_of_one_band_and_valley_in_HSE06": {"electron": {"density_of_states": 0.32, "harmonic_mean": 0.26}, "hole": {"density_of_states": 0.57, "harmonic_mean": 0.22}}}, "notes_on_the_results": {"notes_with_values_in_HSE06_unless_they_name_another_method": ["In Te_Si–v_Si(-2), Te has left its site.", "In HSE06, DD-r²SCAN and r²SCAN the level stops moving along the line before it reaches the valence band. An excited state, which an extended curve may follow, or other motions could still take it there, so this doesn't show that holes are captured slowly.", "In HSE06, DD-r²SCAN and r²SCAN the carrier moves to other atoms on the way to the valence band, and the curves follow it. Its first orbital might still reach the band.", "In HSE06, DD-r²SCAN, HISS and r²SCAN an atom moves by over 0.6 Å, so one straight vibration describes the change only roughly.", "In HISS the carrier changes its orbital on the defect between the minima. The curves keep to one orbital, so barriers beyond that change are less sure."]}, "run_times": ["HSE06 relaxation and search for lower electronic states in our DFT code, 3 runs (215 atoms): 28 to 98 s each on one H200.", "HSE06 in our DFT code: both charges' relaxations, the points of both curves, and the searches for lower electronic states (215 atoms): 388 s on one H200.", "HSE06 relaxation of the perfect supercell, and band edges in the primitive cell, in our DFT code (216 atoms): 23 s on one H200.", "HSE06 electron–phonon couplings with the band edges in our DFT code (215 atoms): 221 s on one H200.", "DD-r²SCAN in our DFT code: both charges' relaxations, the points of both curves, and the searches for lower electronic states (215 atoms): 493 s on one H200.", "DD-r²SCAN relaxation of the perfect supercell, and band edges in the primitive cell, in our DFT code (216 atoms): 19 s on one H200.", "HISS in our DFT code: both charges' relaxations, the points of both curves, and the searches for lower electronic states (215 atoms): 371 s on one H200.", "HISS relaxation of the perfect supercell, and band edges in the primitive cell, in our DFT code (216 atoms): 29 s on one H100.", "r²SCAN in our DFT code: both charges' relaxations, the points of both curves, and the searches for lower electronic states (215 atoms): 2,185 s on 32 vCPUs (AMD EPYC).", "r²SCAN relaxation of the perfect supercell, and band edges in the primitive cell, in our DFT code (216 atoms): 36 s on 32 vCPUs (AMD EPYC)."]}